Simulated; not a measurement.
{"formula": "Li2Fe2Mo3O12", "space_group": "Pbcn", "property": "orbital make-up of the electronic states", "method": {"name": "r²SCAN+U (U = 2.5 eV on Fe and 2.7 eV on Mo), with Löwdin's projections of the states", "program": "our DFT code", "known_error": "In our tests on eleven compounds of Cr to Ni, VASP's U, which acts on other orbitals than our DFT code's, gave the d states 1 to 9 points more of the valence edge, in one made the lowest empty state another band's, and moved the d states' centre up by up to 0.4 eV and the anion's p down by up to 0.6 in the five where those were compared, while another choice of orbitals often changes a share by 10 to 60% of itself."}, "notes": ["Our DFT code projects the states on free atoms' orbitals, made orthogonal by Löwdin's method, and our own script averages over energy, so counts and shares are approximate.", "A shell's centre is the mean energy of the middle 80% of its filled states, over all its element's atoms, and its marks are the means around their 10% and 90% points. Its count includes its share of the bonds, so a formally empty shell has one too.", "What a shell has below the lowest energy that is counted, as in the 2s bands of N, O and F, is left out, so its count can be short.", "Energies are from the valence-band top, and states are counted down to −12 eV. A shell may have gaps between its marks, so its centre is a mean and needn't be a level. Weight in a distant band can pull a mark far out, and the centre too.", "The U lowers the filled states of the shell that it acts on and raises the empty ones, so these figures depend on its size.", "The shares of the highest filled and the lowest empty state are means over any states that are degenerate with them. Those within 0.3 eV can differ, since a flatter band nearby can outweigh that state.", "The rest of the states lies in shells that aren't named, such as most elements' outer s, or in no orbital, as between the atoms. Most metals' empty p shells aren't projected on, so their neighbours' counts and shares take in part of that weight.", "The remaining notes are on the crystal's structure and ground state.", "In our tests on oxides, the gap in r²SCAN with a U missed measured ones by 0.5 eV on average, and was about as often too wide as too narrow.", "r²SCAN+U can choose the wrong magnetic order, or give one to a crystal that really has none."], "caution": "The crystal's structure or ground state is in some doubt; see the notes after the results.", "values": {"filled_shells": {"Fe 3d": {"electrons_per_atom": 6.1, "centre_eV": -3.39, "lower_mark_eV": -6.2, "upper_mark_eV": -0.3}, "Mo 4d": {"electrons_per_atom": 3.4, "centre_eV": -5.7, "lower_mark_eV": -6.7, "upper_mark_eV": -4.1}, "O 2p": {"electrons_per_atom": 4.9, "centre_eV": -4.13, "lower_mark_eV": -6.3, "upper_mark_eV": -2.4}}, "shares_within_0.3_eV_of_the_valence_band_top_percent": {"Fe 3d": 88, "O 2p": 7, "Mo 4d": 3, "the rest": 1}, "shares_within_0.3_eV_of_the_conduction_band_bottom_percent": {"Mo 4d": 52, "O 2p": 30, "Fe 3d": 10, "the rest": 9}, "shares_of_the_highest_filled_state_percent": {"Fe 3d": 88, "O 2p": 8, "Mo 4d": 3, "the rest": 1}, "shares_of_the_lowest_empty_state_percent": {"Mo 4d": 52, "O 2p": 27, "Fe 3d": 10, "the rest": 11}}, "structure": {"cell": {"a": 12.906, "b": 9.512, "c": 9.356}, "sites": [["Li", "8d", 0.1894, 0.2235, 0.2359], ["Fe", "8d", 0.1239, 0.253, 0.5373], ["Mo", "4c", 0, 0.4645, 0.25], ["Mo", "8d", 0.1428, 0.0947, 0.8997], ["O", "8d", 0.0133, 0.1363, 0.9295], ["O", "8d", 0.0639, 0.429, 0.6246], ["O", "8d", 0.0935, 0.3541, 0.3327], ["O", "8d", 0.164, 0.0914, 0.3949], ["O", "8d", 0.1811, 0.1699, 0.735], ["O", "8d", 0.2172, 0.1696, 0.04]], "relaxed_in": "r²SCAN+U (U = 2.5 eV on Fe and 2.7 eV on Mo)", "starting_structure": "a measured one from the Crystallography Open Database"}, "ground_state": {"method": "r²SCAN+U", "program": "our DFT code", "energy_above_hull_meV_per_atom": 24, "magnetic_order": "antiferromagnetic"}, "notes_on_the_results": {"notes": ["The remaining notes are on the crystal's structure and ground state.", "The electrons with a U may settle in several states, and this is the lowest that a search found in this cell."]}, "run_times": {"this_property": ["Our DFT code, r²SCAN+U single point with density of states (76 atoms, 3×3×3 k-mesh, 180-point k-mesh for the density of states, spin-polarised): 27 min on 16 vCPUs (Intel Xeon)."]}}